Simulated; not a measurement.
{"formula": "NbMo4Cr", "space_group": "P4/mmm", "property": "magnetic ground state among collinear orders", "method": {"name": "r²SCAN", "program": "our DFT code", "known_error": "On metals of V to Ni other than oxides and halides in our tests, it told rightly whether a magnet has a net moment or is an antiferromagnet in 82 of 96, made strong magnets' net moments 14% too large on average, and gave moments to 13 of 22 that have no magnetic order. Its competing phases and elements may have used any of our builds. Put on one zero, their energies agreed within 0.13 meV per atom in nine of ten, but about one magnetic run in fifty ended in another state."}, "notes": ["The moments are spins alone, and a site's is that within a sphere whose radius is about 0.4 of its atom's shortest bond.", "A label such as Mo1 counts that element's sites, in the structure's order.", "Moments that are too large can reverse the polarisation's sign, as they do in iron.", "r²SCAN puts the magnetic metals Cr, Fe and Co too low in energy beside many of their compounds, so one that has been made can seem unstable, most of all where that element is among its competing phases.", "In our tests r²SCAN made most magnetic metals' net moments too large, a few by over half. A weak moment can be several times too large, and even a large one may not be real."], "caution": "Some of these results are doubtful; see the notes after them.", "structure": {"cell": {"a": 3.138, "c": 9.406}, "sites": [["Nb", "1a", 0, 0, 0], ["Mo", "2g", 0, 0, 0.3395], ["Mo", "2h", 0.5, 0.5, 0.1765], ["Cr", "1d", 0.5, 0.5, 0.5]], "relaxed_in": "r²SCAN", "starting_structure": "a calculated one from the Alexandria database"}, "values": {"magnetic_order": "ferromagnetic", "kind_of_order_is_decided_in_this_method": false, "net_moment_μB_per_formula_unit": 0.69, "magnetisation_T": 0.087, "site_moments_μB": {"Nb": -0.07, "Mo1": -0.42, "Mo2": 0.2, "Cr": 1.31}, "spin_polarisation_at_fermi_level_percent": -11, "list_of_orders": [{"order": "parallel spins", "energy_meV_per_magnetic_atom": 0}, {"order": "spins opposed in half of the Cr–Cr pairs at 9.41 Å", "energy_meV_per_magnetic_atom": 3.2}, {"order": "spins opposed in all of the Cr–Cr pairs at 9.41 Å", "energy_meV_per_magnetic_atom": 24}, {"order": "no moments", "energy_meV_per_magnetic_atom": 42}]}, "ground_state": {"method": "r²SCAN", "program": "our DFT code", "energy_above_hull_meV_per_atom": 97}, "repeats": [{"of": "relaxation and ground state", "report": ["VASP relaxed NbMo₄Cr again in r²SCAN, from our DFT code's structure but with its own starting spins, with VASP's own PAW files and energies of the elements. Our DFT code's values are in brackets.", "It has space group P4/mmm, with a = 3.137 Å (3.138 Å), c = 9.411 Å (9.406 Å), and no atom shifted by more than 0.002 Å within the cell.", "Formation energy: 0.031 eV per atom (0.036).", "Volume: 15.44 Å³ per atom (15.43).", "Gap: 0.00 eV (0.00).", "Net moment: 0.61 μB per formula unit (0.69).", "Largest site moment: 1.24 μB (1.31).", "Magnetism: ferromagnetic, with a net moment of 0.61 μB per formula unit (μ₀M = 0.077 T). The moments within atomic spheres, whose radii are about 0.4 of each atom's shortest bond and so grow with it, are Nb −0.07, Mo1 −0.40, Mo2 0.19, Cr 1.24 μB. The opposed moments on Mo are too small to count in the order's name, and over 0.5 μB they would make it ferrimagnetic.", "This is the lowest state found from 14 collinear starts. On the structure relaxed from parallel spins, rougher runs with fewer k-points give the states these energies in meV per Cr, by the share of Cr–Cr pairs that are opposed: parallel, 0; none at 3.14 Å and all at 9.42 Å, +1.4; no moments, +41; 1/4 at 3.14 Å and none at 9.42 Å (0.3 μB on Cr), +41. With each relaxed and with the full k-points, the best other state lies 10.2 meV per Cr higher."], "run_times": {"this_calculation": ["VASP, r²SCAN single point, 13 runs: from 85 s (6 atoms, 50 k-points, spin-polarised, light settings) to 4.0 h (12 atoms, 128 k-points, spin-polarised, light settings) on 4 vCPUs (AMD EPYC), summing to 13 h.", "VASP, r²SCAN single point, 4 runs (spin-polarised): from 8.7 min (12 atoms, 128 k-points, light settings) to 2.7 h (24 atoms, 64 k-points, light settings) on 16 vCPUs, summing to 5.4 h.", "The learned potential PET-OMat, finite-difference Hessian to precondition DFT's relaxation, 8 runs: from 8 s (6 atoms) to 10 s (24 atoms) on 4 vCPUs, summing to 71 s.", "VASP, r²SCAN relaxation, 4 runs (spin-polarised): from 4.0 min (6 atoms, 486 k-points, 2 steps) to 60 min (12 atoms, 98 k-points, 4 steps) on 16 vCPUs (AMD EPYC), summing to 94 min.", "VASP, r²SCAN relaxation (6 atoms, 196 k-points, 3 steps): 7.5 min on 4 vCPUs (AMD EPYC).", "VASP, r²SCAN relaxation, 3 runs (24 atoms, 60 k-points, spin-polarised): from 2.6 h (3 steps) to 5.7 h (5 steps) on 32 vCPUs (AMD EPYC), summing to 12 h.", "VASP, r²SCAN relaxation, with its SCF unconverged (24 atoms, 60 k-points, spin-polarised): 3.0 h on 32 vCPUs (AMD EPYC).", "VASP, check of an input that wasn't run, unfinished: 2 s on 32 vCPUs (AMD EPYC).", "VASP, r²SCAN single point with band energies (6 atoms, 486 k-points, bands at 126 k-points, spin-polarised): 4.7 min on 16 vCPUs (AMD EPYC).", "Together these used 636 vCPU-hours."]}}], "notes_on_the_results": {"notes": ["By their coarse meshes of k-points, the list's energies can be several meV off.", "The polarisation is averaged over about 0.1 eV, and is negative since it favours the minority spin.", "The magnetic order is undecided, since the lowest states are too close to rank with confidence. One of them has opposed spins and no net moment, and the values are for another. The opposed moments on Mo are too small to count in the order's name, and over 0.5 μB they would make it ferrimagnetic.", "This is the lowest state found from 14 collinear starts. The list's distances and energies, per Cr, are from rougher runs with fewer k-points, on the structure relaxed from parallel spins. With the two compared states relaxed and with the full k-points, the best other state lies 2.2 meV per Cr higher. The best other state turns over less often than the simplest orders do, as with two layers up and two down, or unevenly, as with one spin in four. Against parallel spins, the lowest of the simplest lies at +24 meV per Cr in the rougher runs."]}}